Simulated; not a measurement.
{"formula": "CsInBiH", "space_group": "P3m1", "property": "band gap", "method": {"name": "HSE06, without phonons or spin–orbit coupling, but for the values that name the coupling", "program": "dft", "known_error": "In our tests on 56 compounds of Tl, Pb or Bi, HSE06 without spin–orbit coupling missed the measured gap by 0.5 eV on average, and was usually too wide."}, "notes": ["The change that spin–orbit coupling makes to the gap is from HSE06 made self-consistent with it.", "In our tests on 16 gaps under 4 eV, HSE06 with the coupling was 0.2 eV narrower than measured on average, and it can be 1 eV narrower in an ionic crystal."], "caution": "Some of these results are doubtful; see the notes after them.", "values": {"band_gap_eV": 0.46, "gap_type": "direct", "valence_top_at": "A", "conduction_bottom_at": "A", "least_direct_gap_eV": 0.46, "band_gap_with_spin_orbit_eV": 0.0}, "structure": {"cell": {"a": 4.784, "c": 6.573}, "sites": [["Cs", "1a", 0, 0, 0], ["In", "1b", "1/3", "2/3", 0.4204], ["Bi", "1c", "2/3", "1/3", 0.5739], ["H", "1b", "1/3", "2/3", 0.1432]], "relaxed_in": "r²SCAN+rVV10", "starting_structure": "a calculated one from the Alexandria database"}, "ground_state": {"method": "r²SCAN+rVV10", "program": "dft", "energy_above_hull_meV_per_atom": 0, "band_gap_eV": 0.27, "band_gap_with_spin_orbit_eV": 0.0, "magnetic_order": "none"}, "notes_on_the_results": {"notes": ["With the coupling, any gap is under 0.05 eV."]}, "run_times": {"this_property": ["HSE06 single point (4 atoms, 144 k-points): 15 s on 16 vCPUs (Intel Xeon).", "HSE06 single point with band energies (4 atoms, 144 k-points, bands at 4 k-points): 20 s on 16 vCPUs (AMD EPYC).", "HSE06+SOC single point with band energies (4 atoms, 144 k-points, bands at 1 k-point): 2.0 min on 16 vCPUs (Intel Xeon).", "Together these used 42 vCPU-minutes."]}}